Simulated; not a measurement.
{"formula": "Lu3B5O12", "space_group": "Pmna", "property": "point defect", "of": {"defect": "Cl on O's site", "site": ["O", "4h", 0, 0.242, 0.0697]}, "method": {"name": "r²SCAN supercell at one k-point, searched from several starting structures in PBEsol, relaxed in VASP, given its energies by single points in our DFT code, corrected for its size, and set against HSE06's band edges", "program": "VASP 6.6.1 for the supercells' structures, with our DFT code for their energies, our DFT code for the band edges and the permittivity, and pydefect 0.10.1 for the correction", "known_error": "Twenty donors' levels were 0.15 eV from measured ones on average, but the seven deeper than 0.1 eV were 0.4 off and the worst 1.4; formation energies were 0.5 eV off for Schottky and Frenkel pairs, nearly all in halides, and a like calculation of neutral oxygen vacancies was 0.8 eV off. All those tests but the oxygen vacancies' had VASP's energies for the supercells, and not our DFT code's. The cells weren't relaxed again in our DFT code, which would usually change the energies only slightly."}, "notes": ["The remaining notes are on the crystal's structure and ground state.", "The measured crystal that matches it was made under high pressure, and may be only metastable at normal pressure.", "The gap in r²SCAN is typically 20 to 30% too narrow, by our tests."], "caution": "Some of these results are doubtful; see the notes after them.", "values": {"host_band_gap_eV": 7.17, "stable_charges": [1, -1], "transition_levels": [{"charges": "+1/-1", "above_valence_band_eV": 5.85, "below_conduction_band_eV": 1.31}], "formation_energy_with_fermi_level_at_valence_band_top_eV": {"+1": -1.22, "-1": 10.49}, "formation_energy_with_fermi_level_in_mid_gap_eV": 2.37, "growth_for_these_energies": {"favours_the_defect": "most", "chemical_potentials_from_elements_at_0_K_eV": {"Cl": -2.13, "O": -4.21}, "in_equilibrium_with": ["solid LuB₃O₆ from the Materials Project", "solid B₆O from the Materials Project", "solid LuCl₃ from Alexandria"]}}, "structure": {"cell": {"a": 12.728, "b": 4.573, "c": 12.424}, "sites": [["Lu", "4e", 0.1322, 0, 0], ["Lu", "8i", 0.1354, 0.0028, 0.3064], ["B", "4f", 0.3384, 0.5, 0], ["B", "4h", 0, 0.4575, 0.3736], ["B", "4h", 0, 0.4628, 0.1492], ["B", "8i", 0.2019, 0.4677, 0.8491], ["O", "4g", 0.25, 0.66, 0.25], ["O", "4h", 0, 0.2394, 0.6398], ["O", "4h", 0, 0.242, 0.0697], ["O", "4h", 0, 0.3043, 0.2613], ["O", "8i", 0.0949, 0.3396, 0.855], ["O", "8i", 0.0959, 0.335, 0.4257], ["O", "8i", 0.2041, 0.2215, 0.1517], ["O", "8i", 0.2331, 0.3087, 0.5644]], "relaxed_in": "r²SCAN", "starting_structure": "a measured one from the Crystallography Open Database"}, "ground_state": {"method": "r²SCAN", "program": "our DFT code", "energy_above_hull_meV_per_atom": 0, "magnetic_order": "none"}, "notes_on_the_results": {"notes": ["Charges from +1 to −1 were calculated, in a supercell of 160 atoms whose images lie 9.1 Å apart. There, at one mean-value k-point, away from Γ, VASP relaxed 13 defect structures with PBEsol, and then, with r²SCAN, the best at each charge that the defect held. A relaxation stops, often at its first step in the second functional, once it is predicted to gain under 4 meV more in the first or 8 meV in the second, and that gain is counted. One that runs out of steps may have up to 50 meV left. The size correction (after Kumagai and Oba) uses a static permittivity of 9.6 to 10.1 by axis. Of three sites it is on the one that is lowest at a charge of +1, by 0.48 and 2.81 eV in PBEsol. Its other charges were started only there, and on another site its levels may differ. Of the eight sites that O has, only three were calculated.", "Aligned by the mean electrostatic potential, HSE06's valence-band top lies 0.87 eV below r²SCAN's, and its conduction-band bottom 0.42 eV above r²SCAN's, whose gap is 5.88 eV with the supercell's settings. Unless it is said below, a deep level stays put while those edges move, so its depth changes by that edge's shift.", "The formation energies and levels are from single points in our DFT code with r²SCAN, at the same k-point, on the structures that VASP relaxed: the perfect cell's and the defect's at charges of +1, 0 and −1, and also as the trapped electron distorts it. The elements' energies are our DFT code's too, as the chemical potentials are. The structures, the spins, the orbitals that decide which states count and the relaxation that follows a capture are VASP's. So are r²SCAN's own gap and band edges above.", "The level (+1/−1) takes more than one electron at once (negative U), and there the charge 0 lies 0.32 eV higher with its electron self-trapped (and its self-interaction taken out).", "At a charge of +1, it has 1 B at 1.90 Å and 2 Lu at 2.44 Å, where O had 1 B at 1.41 Å and 2 Lu at 2.19 Å. At a charge of −1, it has 2 Lu at 2.39 Å, 6 O at 2.58 to 2.86 Å and 1 B at 2.61 Å, where O had 1 B at 1.41 Å, 2 Lu at 2.19 Å and 6 O at 2.40 to 2.81 Å, and one B atom has moved 1.2 Å away from the defect's site.", "The following capture's numbers are only for information, and aren't settled, since one of its two states is never stable. At a charge of 0 the defect can capture a hole from the valence-band top, which frees 6.18 eV. The atoms then move, by 2.0 amu^½ Å in mass-weighted distance, and give 0.74 eV to phonons, so the emission peaks at 5.43 eV. Of that relaxation, 0.30 eV is the correction for the cell's size, mostly for the ions' polarisation beyond it. The motion and its forces are only those within the cell. By the forces that set off that motion, the phonons' mean energy is 86 meV, and so the Huang–Rhys factor is 8.7. That makes the band 0.59 eV wide at half its height in the cold, and 0.62 eV at 300 K. The two states' parabolas cross 10.0 eV up, which is the classical barrier to capture without light. Any error in HSE06's gap passes into these energies. This capture is at the level (+1/0), 6.18 eV above the valence-band top and 0.99 eV below the conduction-band bottom. That isn't among the levels above, since the state at a charge of 0 misses being stable by 0.32 eV where it comes nearest. In that state the electron traps itself. It is shared by two Lu, which close from 3.68 to 3.53 Å and hold 32% of its orbital each.", "At a charge of −1 the extra electrons spread widely from each of the search's usual starting structures that settled in PBEsol, whose conduction band lies too low. So three distorted starting structures were relaxed again at a k-point where that band lies 0.28 eV higher. The lowest structure that kept those electrons localised was relaxed in r²SCAN at the usual k-point, and kept them there too.", "With the Fermi level at the valence-band top, the formation energy is 4.96 eV at a charge of 0. By these runs that charge is never stable.", "Cl₂ and O₂ are taken as no richer than at 1000 K and 1 bar, and all else is at 0 K. With the Fermi level less than 1.22 eV above the valence-band top its energy is below zero, so it would form until it had pushed the Fermi level back. The supercell's shape and volume were held, and the strain around this Cl reaches its images, so the formation energies may be too high or too low.", "Only the nearest neighbours are listed, so longer bonds may be left out. HSE06 often makes so wide a gap too narrow, by a few tenths of an eV or, in the widest, by over 2 eV, so levels may lie further from one edge or both than is given, and one just inside the true gap may be missed. The edges' error also passes into the formation energies of charged states, and of those with a shallow or localised carrier."]}, "run_times": {"this_property": ["Our DFT code, r²SCAN single point (80 atoms, 12 k-points): 9 s on 16 vCPUs (AMD EPYC).", "Our DFT code, HSE06 single point with band energies (80 atoms, 8 k-points, bands at 2 k-points): 5.3 min on 32 vCPUs (Intel Xeon).", "Our DFT code, r²SCAN single point with band energies (80 atoms, 32 k-points, bands at 4 k-points): 22 s on 16 vCPUs (AMD EPYC).", "Our DFT code, r²SCAN DFPT Γ-point phonons, permittivity and Born charges with their ground state (80 atoms, 12 k-points, further k-points of its own for the field's response): 4.2 min on 16 vCPUs (AMD EPYC).", "pydefect, finite-size charge corrections, 18 runs: 2 to 17 s each on 4 vCPUs, summing to 83 s.", "Our DFT code, r²SCAN single point, 5 runs (160 atoms, 1 k-point): from 2.3 min (charged cell) to 9.0 min (spin-polarised) on 4 vCPUs (Intel Xeon), summing to 20 min.", "Our DFT code, r²SCAN single point with band energies (80 atoms, 32 k-points, bands at 12 k-points): 5.2 min on 4 vCPUs (Intel Xeon).", "Its runs, timed or not, include those on the perfect crystal, and any on an element, but not those behind its hull of competing phases."]}}